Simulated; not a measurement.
{"formula": "SrSbAs", "space_group": "Cm", "property": "plasma frequency and Fermi velocity", "method": {"name": "r²SCAN+rVV10", "program": "The DFT code and BoltzTraP2 26.3.1", "known_error": "In our tests on 28 metals, its plasma frequencies missed the measured ones by 13% in the median and were mostly too high, most of all in the magnets Fe and FeSn, at 1.7 and 2.6 times the measured."}, "notes": ["BoltzTraP2 interpolated the bands from 947 irreducible k-points. The sums over the Fermi surface are at 300 K, without spin–orbit coupling. The plasma frequency is Drude's, unscreened. All electrons are taken to have one mean free path λ, which isn't calculated. Correlations that make electrons heavier are left out."], "caution": "Some of these results are doubtful; see the notes after them.", "values": {"plasma_frequency_eV": 1.01, "rms_fermi_velocity_1e5_m_per_s": 2.56, "resistivity_times_mean_free_path_1e-16_ohm_m2": 145, "lowest_plasma_frequency_eV": 0.85, "highest_plasma_frequency_eV": 1.26, "resistivity_times_mean_free_path_along_best_axis_1e-16_ohm_m2": 108, "resistivity_times_mean_free_path_along_worst_axis_1e-16_ohm_m2": 175}, "structure": {"cell": {"a": 17.989, "b": 4.002, "c": 4.791, "beta": 88.65}, "sites": [["Sr", "2a", 0, 0, 0], ["Sr", "2a", 0.2787, 0, 0.9664], ["Sb", "2a", 0.1376, 0, 0.4978], ["Sb", "2a", 0.4317, 0, 0.4994], ["As", "2a", 0.6381, 0, 0.8805], ["As", "2a", 0.8304, 0, 0.4571]], "relaxed_in": "r²SCAN+rVV10", "starting_structure": "a calculated one from the Alexandria database"}, "ground_state": {"method": "r²SCAN+rVV10", "program": "dft", "energy_above_hull_meV_per_atom": 34, "magnetic_order": "none"}, "notes_on_the_results": {"notes": ["The plasma frequency is 1.26 eV at 9° from a, 0.87 along b and 0.85 at 9° from the normal to the ab plane, with a root mean square of 1.01. On their own k-mesh, these sums have 0.17 states per eV and atom at the Fermi level.", "The resistivity times λ is 108 × 10⁻¹⁶ Ω m² at 6° from [101], 174 at 21° from the normal to the ab plane and 175 along b, with a harmonic mean of 145.", "In this method it has few carriers, whose number rests on a slight overlap of the bands, so these figures are only rough.", "The remaining notes are on the crystal's structure and ground state.", "The crystal lies 34 meV per atom above another structure of this formula, one from Alexandria in space group P2_1/m.", "The ground state's bands, in r²SCAN+rVV10, touch or overlap only slightly, and that functional can close a real gap."]}, "run_times": {"this_property": ["r²SCAN+rVV10 single point with band energies, 5 runs (6 atoms, 280 k-points): from 15 s (bands at 348 k-points) to 31 s (bands at 947 k-points) on 16 vCPUs (Intel Xeon), summing to 2.0 min.", "BoltzTraP2, band interpolation and Boltzmann transport, 3 runs (6 atoms, 4 bands): from 3 s (128 irreducible k-points) to 5 s (947 irreducible k-points) on 4 vCPUs (AMD EPYC), summing to 12 s.", "Together these used 34 vCPU-minutes."]}}